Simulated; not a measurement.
{"formula": "La4MgTi3O12", "space_group": "P-1", "property": "effective masses", "method": {"name": "r²SCAN+U without spin–orbit coupling or phonons, as the bare bands' conductivity masses, averaged over each edge's carriers at 300 K", "program": "The DFT code and BoltzTraP2 26.3.1"}, "notes": ["A carrier's mass is the harmonic mean over directions.", "The distance to the next band is the least at one k-point, among the states within 0.1 eV of the edge.", "A density-of-states mass is that of one band with both spins which would hold as many carriers.", "The moments are held in their order, which a real crystal may have lost at 300 K. Another order, even of nearly the same energy, can halve or double a heavy mass.", "These masses can depend strongly on the U, and with the same U two codes differed by a quarter in one of our tests. Real carriers in such a crystal may hop as small polarons, which are left out.", "Coordinates of k are in the reciprocal axes of the conventional cell.", "The remaining notes are on the crystal's structure and ground state.", "r²SCAN+U can choose the wrong magnetic order, or give one to a crystal that really has none.", "A U can give moments to a compound with one d electron that really has none, as it does the metal SrVO₃, and VO₂, whose ions really pair."], "caution": "Some of these results are doubtful; see the notes after them.", "values": {"electron_mass_mₑ": 4.9, "electron_masses_by_direction_mₑ": {"at 26° from the normal to the ac plane": 3.6, "at 14° from [011]": 4.6, "at 17° from a": 8.6}, "electron_density_of_states_mass_mₑ": 3.2, "effective_density_of_conduction_states_at_300_K_per_cm3": 1.4e+20, "conduction_bottom_at": "Γ", "distance_to_the_next_conduction_band_of_its_spin_eV": 0.05, "distance_to_the_conduction_bottom_of_the_other_spin_eV": 0.1, "hole_mass_mₑ": 6.4, "hole_masses_by_direction_mₑ": {"at 23° from [1−11]": 4.6, "at 16° from [011]": 5.4, "at 18° from [110]": 15}, "hole_density_of_states_mass_mₑ": 4.2, "effective_density_of_valence_states_at_300_K_per_cm3": 2.2e+20, "valence_top_at": "zone-boundary point k = (0.5, 0.5, 0.5)", "distance_to_the_next_valence_band_of_its_spin_eV": 0.09, "distance_to_the_valence_top_of_the_other_spin_eV": "over 3"}, "structure": {"cell": {"a": 5.6, "b": 5.631, "c": 7.894, "alpha": 89.15, "beta": 90, "gamma": 89.62}, "sites": [["La", "2i", 0.0107, 0.4543, 0.2476], ["La", "2i", 0.496, 0.9628, 0.2489], ["Mg", "1a", 0, 0, 0], ["Ti", "1b", 0, 0, 0.5], ["Ti", "1e", 0.5, 0.5, 0], ["Ti", "1h", 0.5, 0.5, 0.5], ["O", "2i", 0.0812, 0.9836, 0.7463], ["O", "2i", 0.2243, 0.7058, 0.0419], ["O", "2i", 0.2115, 0.6989, 0.4575], ["O", "2i", 0.2952, 0.204, 0.4574], ["O", "2i", 0.2929, 0.2215, 0.0432], ["O", "2i", 0.4191, 0.4868, 0.7569]], "relaxed_in": "r²SCAN+U (U = 1.4 eV on Ti)", "starting_structure": "a calculated one from the Materials Project"}, "ground_state": {"method": "r²SCAN+U", "program": "dft", "energy_above_hull_meV_per_atom": 2, "magnetic_order": "ferromagnetic", "kind_of_order_is_decided_in_this_method": false}, "notes_on_the_results": {"notes": ["Holes, whose edge lies at the zone-boundary point k = (0.5, 0.5, 0.5): 4.57 mₑ at 23° from [1−11], 5.43 at 16° from [011] and 15.0 at 18° from [110], with a harmonic mean of 6.39. Their density-of-states mass, that of one band with both spins which would hold as many carriers as all their valleys do, is 4.20 mₑ. At the edge's own wavevector, the next band of its spin lies 0.28 eV lower. Among the states within 0.1 eV of the edge, that vertical distance falls to about 0.09 eV. The other spin's edge lies about 3.09 eV lower.", "The gap of these bands, 0.76 eV, is well under HSE06's, 1.50, but HSE06 can overstate the gaps of such compounds, so either may be the nearer.", "The remaining notes are on the crystal's structure and ground state.", "Learned potentials relaxed some other structures of this formula and put them higher, and DFT didn't calculate them, so one may still be lower.", "The magnetic order is undecided, since the lowest states are too close to rank with confidence.", "The gap depends on the order: in r²SCAN+U and on the same k-points, another state, with opposed spins and no net moment, has a gap that is 0.09 eV wider."], "on_the_method": {"known_error": "We have no test on magnets or on bands as narrow as its electrons' and holes', whose masses depend strongly on the functional and the U, and whose real carriers often hop as small polarons."}}, "run_times": {"this_property": ["r²SCAN+U single point with band energies, 5 runs (20 atoms, 192 k-points, spin-polarised): from 36 s (bands at 51 k-points) to 1.7 min (bands at 320 k-points) on 16 vCPUs (AMD EPYC), summing to 5.9 min.", "BoltzTraP2, band interpolation and Boltzmann transport (20 atoms, 9 bands, 419 irreducible k-points): 10 s on 4 vCPUs (AMD EPYC).", "Together these used 95 vCPU-minutes."]}}